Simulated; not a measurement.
{"formula": "YIr3P", "space_group": "I4mm", "property": "plasma frequency and Fermi velocity", "method": {"name": "r²SCAN", "program": "The DFT code and BoltzTraP2 26.3.1", "known_error": "In our tests on 28 metals, its plasma frequencies missed the measured ones by 13% in the median and were mostly too high, most of all in the magnets Fe and FeSn, at 1.7 and 2.6 times the measured."}, "notes": ["BoltzTraP2 interpolated the bands from 264 irreducible k-points. The sums over the Fermi surface are at 300 K, without spin–orbit coupling. The plasma frequency is Drude's, unscreened. All electrons are taken to have one mean free path λ, which isn't calculated. Correlations that make electrons heavier are left out."], "values": {"plasma_frequency_eV": 3.51, "rms_fermi_velocity_1e5_m_per_s": 3.97, "resistivity_times_mean_free_path_1e-16_ohm_m2": 16.8, "lowest_plasma_frequency_eV": 2.81, "highest_plasma_frequency_eV": 3.81, "resistivity_times_mean_free_path_along_best_axis_1e-16_ohm_m2": 14.3, "resistivity_times_mean_free_path_along_worst_axis_1e-16_ohm_m2": 25.8}, "structure": {"cell": {"a": 3.961, "c": 10.559}, "sites": [["Y", "2a", 0, 0, 0], ["Ir", "2a", 0, 0, 0.4148], ["Ir", "4b", 0, 0.5, 0.2415], ["P", "2a", 0, 0, 0.6245]], "relaxed_in": "r²SCAN", "starting_structure": "a calculated one from the Alexandria database"}, "ground_state": {"method": "r²SCAN", "program": "dft", "energy_above_hull_meV_per_atom": 0, "magnetic_order": "none"}, "notes_on_the_results": {"notes": ["The plasma frequency is 3.81 eV in the ab plane and 2.81 along c, with a root mean square of 3.51. On their own k-mesh, these sums have 0.49 states per eV and atom at the Fermi level.", "The resistivity times λ is 14.3 × 10⁻¹⁶ Ω m² in the ab plane and 25.8 along c, with a harmonic mean of 16.8."]}, "run_times": {"this_property": ["r²SCAN single point with band energies, 3 runs (5 atoms, 512 k-points): from 14 s (bands at 89 k-points) to 28 s (bands at 264 k-points) on 4 vCPUs (AMD EPYC), summing to 66 s.", "BoltzTraP2, band interpolation and Boltzmann transport, 2 runs (5 atoms, 5 bands): 4 s (89 irreducible k-points) and 4 s (264 irreducible k-points) on 4 vCPUs (Intel Xeon).", "Together these used 4.9 vCPU-minutes."]}}